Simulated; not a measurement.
{"formula": "Sn2PoSe6", "space_group": "C2/m", "property": "one free layer's structure and bands, and the energy to peel it off the crystal", "method": {"name": "r²SCAN+rVV10, with HSE06 for the gap that is marked so", "program": "dft", "known_error": "In our tests its exfoliation energies lay within the wide scatter of measurements for three crystals and 35% under the one measurement for a fourth, the gaps of 11 monolayers were on average a fifth narrower than tunnelling spectra give on a substrate (which itself narrows them), and the ionisation energies of three dichalcogenides were within 0.15 eV of the usual values on a substrate, so that with the narrow gaps their affinities came out 0.4 to 0.6 eV too large, while wide-gap BN's ionisation energy was 1.5 eV too small. Those tests were all without HSE06."}, "notes": ["Here k is in the reciprocal vectors of the layer's cell.", "The layer's other figures leave out spin–orbit coupling.", "The shortest contact between the crystal's layers is Se–Se.", "The layer was relaxed with about 14 Å of vacuum between its images, keeping its symmetry, and wasn't tested for distortions or unstable vibrations. Its cell is converged to about 0.3% by its stress, with any steps made between relaxations in fixed cells.", "The space group and the ground state are the bulk crystal's, as are the sizes of the errors in the later notes, though their warnings about the method hold for the layer too.", "The remaining notes are on the crystal's structure and ground state.", "Nearly all the compounds of Po from which the hull is built are copies of like elements' compounds, so a missing competing phase is likelier than usual.", "With spin–orbit coupling a gap in r²SCAN+rVV10 is usually too narrow, so it needn't be nearer the real one than the gap without."], "caution": "Some of these results are doubtful; see the notes after them.", "values": {"exfoliation_energy_meV_per_Å2": 16.6, "exfoliation_energy_meV_per_atom": 73, "exfoliation_energy_from_a_better_stacking_meV_per_Å2": 16.9, "layer_band_gap_eV": 1.14, "layer_gap_is_direct": false, "layer_least_direct_gap_eV": 1.47, "layer_valence_top_at": "a point near k = (0.19, −0.1)", "layer_conduction_bottom_at": "Γ", "layer_band_gap_hse06_eV": 1.47, "layer_band_gap_with_spin_orbit_eV": 0.91, "layer_ionisation_energy_eV": 6.2, "layer_electron_affinity_eV": 5.06, "layer_magnetic_order": "none", "layer_thickness_between_outermost_nuclei_Å": 3.33, "layer_strain_when_freed_percent": {"least": -0.3, "greatest": -0.1}, "layer_spacing_in_the_crystal_Å": 6.29, "shortest_contact_between_layers_Å": 3.61}, "structure": {"free_layer": {"layer_group_in_its_standard_setting": "c2/m11", "cell": {"a": 3.882, "b": 10.314, "gamma": 100.85}, "columns": ["element", "x", "y", "height_Å"], "atoms": [["Sn", 0.6685, 0.3371, -0.004], ["Sn", 0.3315, 0.6629, 0.004], ["Po", 0.0, 0.0, 0.0], ["Se", 0.5627, 0.1253, -1.667], ["Se", 0.8827, 0.7654, -1.602], ["Se", 0.2229, 0.4459, -1.565], ["Se", 0.7771, 0.5541, 1.565], ["Se", 0.1173, 0.2346, 1.602], ["Se", 0.4373, 0.8747, 1.667]], "relaxed_in": "r²SCAN+rVV10"}, "bulk_crystal": {"cell": {"a": 16.764, "b": 3.894, "c": 7.8, "beta": 102.48}, "sites": [["Sn", "4i", 0.3319, 0, 0.6622], ["Po", "2a", 0, 0, 0], ["Se", "4i", 0.1666, 0, 0.5822], ["Se", "4i", 0.175, 0, 0.096], ["Se", "4i", 0.4981, 0, 0.7307]], "relaxed_in": "r²SCAN+rVV10", "starting_structure": "a guess, made by putting other elements into another crystal's structure, with its cell estimated from like compounds, by learned potentials and a fit to DFT's volumes"}}, "ground_state": {"method": "r²SCAN+rVV10", "program": "dft", "energy_above_hull_meV_per_atom": 4, "magnetic_order": "none"}, "notes_on_the_results": {"notes": ["By an estimate from runs of rigid layers, the crystal would gain 0.3 meV/Å² by sliding its layers to another stacking.", "Where the edges lie is less sure than the gap, since other valleys may come close.", "In HSE06, by the DFT code, at the same positions and without spin–orbit coupling, the layer's gap is 1.47 eV, indirect by 0.35 eV. The crystal's gap in HSE06 is 1.07 eV.", "In the DFT code's r²SCAN+rVV10, the layer's gap is 0.91 eV with spin–orbit coupling and 1.14 eV without.", "The remaining notes are on the crystal's structure and ground state.", "Spin–orbit coupling narrows the gap in r²SCAN+rVV10 little, if at all. In our tests on such compounds of Pb, Bi or Po, that gap was typically 20 to 30% narrower than HSE06's, which may itself be too wide."]}, "run_times": {"this_property": ["r²SCAN+rVV10 single point, 9 runs (9 atoms): from 35 s (10 k-points, cell with vacuum) to 1.8 min (144 k-points) on 4 vCPUs, summing to 9.8 min.", "r²SCAN+rVV10 single point (9 atoms, 144 k-points): 20 s on 16 vCPUs (Intel Xeon).", "r²SCAN+rVV10 relaxation in a fixed cell, 5 runs (9 atoms, 24 k-points, cell with vacuum): from 46 s (3 steps) to 74 s (4 steps) on 16 vCPUs (Intel Xeon), summing to 4.7 min.", "r²SCAN+rVV10 single point with band energies, 6 runs (9 atoms, 18 k-points, cell with vacuum): from 28 s to 39 s (both of those: bands at 51 k-points) on 16 vCPUs (Intel Xeon), summing to 3.2 min.", "HSE06 single point with band energies (9 atoms, 20 k-points, bands at 6 k-points): 62 s on 32 vCPUs (Intel Xeon).", "HSE06 single point with band energies (9 atoms, 80 k-points, bands at 6 k-points): 65 s on 16 vCPUs (Intel Xeon).", "r²SCAN+rVV10+SOC single point with band energies, 2 runs (9 atoms, 10 k-points, cell with vacuum): 2.1 min (bands at 13 k-points) and 7.2 min (with a search for the band edges over many further k-points) on 16 vCPUs (Intel Xeon).", "Together these used 6.2 vCPU-hours."]}}